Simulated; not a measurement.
{"series": "A free film of a compound in the phase monoclinic (P2₁/c) with (001) faces, 6 layers of cations thick, in a 2×1 cell, at its crystal's own lattice, bare, doped with 1 × (1 Ce for the host's cation) in the cell", "what_changes": "the compound", "about": "These values are gathered from the members' own records, and the series may have further members that aren't given here. A pair of members is compared in the methods that have both. The methods disagree on it if two put it in opposite orders, each by more than any stated margin, and it's otherwise too close to tell if one is within that margin. Signs are counted likewise. A percentage is null where the mean size is within the margin. Agreement between methods doesn't show that they're right.", "quantities": [{"quantity": "the segregation energy from the second to the top layer, in eV for each atom of the first-named dopant", "methods_and_checks": ["Single points, in VASP unless another code is named, on r²SCAN+rVV10 structures that the learned potential PET-MAD searched, at 0 K with static nuclei. One-shot HSE06 is HSE06's energy and levels on r²SCAN+rVV10's orbitals, without self-consistency. Each member is in the lowest form that was found to keep its phase and its dopants' depth, and their sites in those needn't be alike. r²SCAN+rVV10's segregation energies, against 4 estimated from annealed surfaces (Y in ZrO2 and Al2O3, Ca in MgO and Mg in Al2O3): 143% off on average (our mark is 50%), and 3 are too large in size; 4 of 4 have the right sign. This missed our marks. Their trends across dopants, and the solution energies, are unchecked. A search with twice the effort, from another seed, found a lower form, by over 0.05 eV a cell, in 3 of 35 of the dopants' depths that keep their phase. The largest gain was 1.05 eV a cell, or 70% of their mean solution energy."], "members": [{"member": "HfO2", "note": "Its record lists doubts.", "r²SCAN+rVV10": -0.86, "r²SCAN": -0.853, "PBEsol": -0.671, "LDA": -0.685, "one-shot HSE06": -0.723}, {"member": "ZrO2", "note": "Its record lists doubts.", "r²SCAN+rVV10": -0.483, "r²SCAN": -0.514, "PBEsol": -0.445, "LDA": -0.418, "one-shot HSE06": -0.523}, {"member": "Hf0.5Zr0.5O2", "note": "Its record lists doubts.", "r²SCAN+rVV10": -0.7, "r²SCAN": -0.716, "PBEsol": -0.629, "LDA": -0.601, "one-shot HSE06": -0.675}], "agreement": {"margin": 0.03, "all methods": {"on_each_member's_sign": {"agree": 3, "disagree": 0}, "on_each_pair's_order": {"agree": 3, "disagree": 0}}, "r²SCAN against r²SCAN+rVV10": {"on_each_member's_sign": {"agree": 3, "disagree": 0}, "on_each_pair's_order": {"agree": 3, "disagree": 0}, "mean_difference": -0.0133, "mean_absolute_difference_as_percent_of_the_mean_size": 2.6, "mean_absolute_difference_in_changes_between_members_as_percent_of_their_mean_size": 10.1}, "PBEsol against r²SCAN+rVV10": {"on_each_member's_sign": {"agree": 3, "disagree": 0}, "on_each_pair's_order": {"agree": 3, "disagree": 0}, "mean_difference": 0.0993, "mean_absolute_difference_as_percent_of_the_mean_size": 14.6, "mean_absolute_difference_in_changes_between_members_as_percent_of_their_mean_size": 40.1}, "LDA against r²SCAN+rVV10": {"on_each_member's_sign": {"agree": 3, "disagree": 0}, "on_each_pair's_order": {"agree": 3, "disagree": 0}, "mean_difference": 0.113, "mean_absolute_difference_as_percent_of_the_mean_size": 16.6, "mean_absolute_difference_in_changes_between_members_as_percent_of_their_mean_size": 29.2}, "one-shot HSE06 against r²SCAN+rVV10": {"on_each_member's_sign": {"agree": 3, "disagree": 0}, "on_each_pair's_order": {"agree": 3, "disagree": 0}, "mean_difference": 0.0407, "mean_absolute_difference_as_percent_of_the_mean_size": 9.9, "mean_absolute_difference_in_changes_between_members_as_percent_of_their_mean_size": 46.9}}}, {"quantity": "the solution energy in the top layer, against the dopants' and the host's own compounds, in eV for each atom of the first-named dopant", "methods_and_checks": ["Single points, in VASP unless another code is named, on r²SCAN+rVV10 structures that the learned potential PET-MAD searched, at 0 K with static nuclei. One-shot HSE06 is HSE06's energy and levels on r²SCAN+rVV10's orbitals, without self-consistency. Each member is in the lowest form that was found to keep its phase and its dopants' depth, and their sites in those needn't be alike. r²SCAN+rVV10's segregation energies, against 4 estimated from annealed surfaces (Y in ZrO2 and Al2O3, Ca in MgO and Mg in Al2O3): 143% off on average (our mark is 50%), and 3 are too large in size; 4 of 4 have the right sign. This missed our marks. Their trends across dopants, and the solution energies, are unchecked. A search with twice the effort, from another seed, found a lower form, by over 0.05 eV a cell, in 3 of 35 of the dopants' depths that keep their phase. The largest gain was 1.05 eV a cell, or 70% of their mean solution energy."], "members": [{"member": "HfO2", "note": "Its record lists doubts.", "r²SCAN+rVV10": -0.51, "r²SCAN": -0.486, "PBEsol": -0.406, "LDA": -0.463, "one-shot HSE06": -0.471}, {"member": "ZrO2", "note": "Its record lists doubts.", "r²SCAN+rVV10": -0.305, "r²SCAN": -0.311, "PBEsol": -0.254, "LDA": -0.277, "one-shot HSE06": -0.366}, {"member": "Hf0.5Zr0.5O2", "note": "Its record lists doubts.", "r²SCAN+rVV10": -0.532, "r²SCAN": -0.512, "PBEsol": -0.557, "LDA": -0.616, "one-shot HSE06": -0.596}], "agreement": {"margin": 0.03, "all methods": {"on_each_member's_sign": {"agree": 3, "disagree": 0}, "on_each_pair's_order": {"agree": 2, "disagree": 0, "too_close_to_tell": 1}}, "r²SCAN against r²SCAN+rVV10": {"on_each_member's_sign": {"agree": 3, "disagree": 0}, "on_each_pair's_order": {"agree": 2, "disagree": 0, "too_close_to_tell": 1}, "mean_difference": 0.0127, "mean_absolute_difference_as_percent_of_the_mean_size": 3.7, "mean_absolute_difference_in_changes_between_members_as_percent_of_their_mean_size": 13.2}, "PBEsol against r²SCAN+rVV10": {"on_each_member's_sign": {"agree": 3, "disagree": 0}, "on_each_pair's_order": {"agree": 2, "disagree": 0, "too_close_to_tell": 1}, "mean_difference": 0.0433, "mean_absolute_difference_as_percent_of_the_mean_size": 13.4, "mean_absolute_difference_in_changes_between_members_as_percent_of_their_mean_size": 56.8}, "LDA against r²SCAN+rVV10": {"on_each_member's_sign": {"agree": 3, "disagree": 0}, "on_each_pair's_order": {"agree": 2, "disagree": 0, "too_close_to_tell": 1}, "mean_difference": -0.003, "mean_absolute_difference_as_percent_of_the_mean_size": 11.8, "mean_absolute_difference_in_changes_between_members_as_percent_of_their_mean_size": 57.7}, "one-shot HSE06 against r²SCAN+rVV10": {"on_each_member's_sign": {"agree": 3, "disagree": 0}, "on_each_pair's_order": {"agree": 2, "disagree": 0, "too_close_to_tell": 1}, "mean_difference": -0.0287, "mean_absolute_difference_as_percent_of_the_mean_size": 12.2, "mean_absolute_difference_in_changes_between_members_as_percent_of_their_mean_size": 45.4}}}, {"quantity": "the segregation energy from the middle to the top layer, in eV for each atom of the first-named dopant", "methods_and_checks": ["Single points, in VASP unless another code is named, on r²SCAN+rVV10 structures that the learned potential PET-MAD searched, at 0 K with static nuclei. One-shot HSE06 is HSE06's energy and levels on r²SCAN+rVV10's orbitals, without self-consistency. Each member is in the lowest form that was found to keep its phase and its dopants' depth, and their sites in those needn't be alike. r²SCAN+rVV10's segregation energies, against 4 estimated from annealed surfaces (Y in ZrO2 and Al2O3, Ca in MgO and Mg in Al2O3): 143% off on average (our mark is 50%), and 3 are too large in size; 4 of 4 have the right sign. This missed our marks. Their trends across dopants, and the solution energies, are unchecked. A search with twice the effort, from another seed, found a lower form, by over 0.05 eV a cell, in 3 of 35 of the dopants' depths that keep their phase. The largest gain was 1.05 eV a cell, or 70% of their mean solution energy."], "members": [{"member": "ZrO2", "note": "Its record lists doubts.", "r²SCAN+rVV10": -0.792, "r²SCAN": -0.85, "PBEsol": -0.789, "LDA": -0.759, "one-shot HSE06": -0.888}, {"member": "Hf0.5Zr0.5O2", "note": "Its record lists doubts.", "r²SCAN+rVV10": -1.149, "r²SCAN": -1.164, "PBEsol": -1.217, "LDA": -1.271, "one-shot HSE06": -1.212}], "agreement": {"margin": 0.03, "all methods": {"on_each_member's_sign": {"agree": 2, "disagree": 0}, "on_each_pair's_order": {"agree": 1, "disagree": 0}}, "r²SCAN against r²SCAN+rVV10": {"on_each_member's_sign": {"agree": 2, "disagree": 0}, "on_each_pair's_order": {"agree": 1, "disagree": 0}, "mean_difference": -0.0365, "mean_absolute_difference_as_percent_of_the_mean_size": 3.8, "mean_absolute_difference_in_changes_between_members_as_percent_of_their_mean_size": 12.0}, "PBEsol against r²SCAN+rVV10": {"on_each_member's_sign": {"agree": 2, "disagree": 0}, "on_each_pair's_order": {"agree": 1, "disagree": 0}, "mean_difference": -0.0325, "mean_absolute_difference_as_percent_of_the_mean_size": 3.7, "mean_absolute_difference_in_changes_between_members_as_percent_of_their_mean_size": 19.9}, "LDA against r²SCAN+rVV10": {"on_each_member's_sign": {"agree": 2, "disagree": 0}, "on_each_pair's_order": {"agree": 1, "disagree": 0}, "mean_difference": -0.0445, "mean_absolute_difference_as_percent_of_the_mean_size": 8.0, "mean_absolute_difference_in_changes_between_members_as_percent_of_their_mean_size": 43.4}, "one-shot HSE06 against r²SCAN+rVV10": {"on_each_member's_sign": {"agree": 2, "disagree": 0}, "on_each_pair's_order": {"agree": 1, "disagree": 0}, "mean_difference": -0.0795, "mean_absolute_difference_as_percent_of_the_mean_size": 8.2, "mean_absolute_difference_in_changes_between_members_as_percent_of_their_mean_size": 9.2}}}, {"quantity": "the segregation energy from the middle to the second layer, in eV for each atom of the first-named dopant", "methods_and_checks": ["Single points, in VASP unless another code is named, on r²SCAN+rVV10 structures that the learned potential PET-MAD searched, at 0 K with static nuclei. One-shot HSE06 is HSE06's energy and levels on r²SCAN+rVV10's orbitals, without self-consistency. Each member is in the lowest form that was found to keep its phase and its dopants' depth, and their sites in those needn't be alike. r²SCAN+rVV10's segregation energies, against 4 estimated from annealed surfaces (Y in ZrO2 and Al2O3, Ca in MgO and Mg in Al2O3): 143% off on average (our mark is 50%), and 3 are too large in size; 4 of 4 have the right sign. This missed our marks. Their trends across dopants, and the solution energies, are unchecked. A search with twice the effort, from another seed, found a lower form, by over 0.05 eV a cell, in 3 of 35 of the dopants' depths that keep their phase. The largest gain was 1.05 eV a cell, or 70% of their mean solution energy."], "members": [{"member": "ZrO2", "note": "Its record lists doubts.", "r²SCAN+rVV10": -0.309, "r²SCAN": -0.336, "PBEsol": -0.344, "LDA": -0.341, "one-shot HSE06": -0.365}, {"member": "Hf0.5Zr0.5O2", "note": "Its record lists doubts.", "r²SCAN+rVV10": -0.448, "r²SCAN": -0.448, "PBEsol": -0.588, "LDA": -0.67, "one-shot HSE06": -0.537}], "agreement": {"margin": 0.03, "all methods": {"on_each_member's_sign": {"agree": 2, "disagree": 0}, "on_each_pair's_order": {"agree": 1, "disagree": 0}}, "r²SCAN against r²SCAN+rVV10": {"on_each_member's_sign": {"agree": 2, "disagree": 0}, "on_each_pair's_order": {"agree": 1, "disagree": 0}, "mean_difference": -0.0135, "mean_absolute_difference_as_percent_of_the_mean_size": 3.6, "mean_absolute_difference_in_changes_between_members_as_percent_of_their_mean_size": 19.4}, "PBEsol against r²SCAN+rVV10": {"on_each_member's_sign": {"agree": 2, "disagree": 0}, "on_each_pair's_order": {"agree": 1, "disagree": 0}, "mean_difference": -0.0875, "mean_absolute_difference_as_percent_of_the_mean_size": 23.1, "mean_absolute_difference_in_changes_between_members_as_percent_of_their_mean_size": 75.5}, "LDA against r²SCAN+rVV10": {"on_each_member's_sign": {"agree": 2, "disagree": 0}, "on_each_pair's_order": {"agree": 1, "disagree": 0}, "mean_difference": -0.127, "mean_absolute_difference_as_percent_of_the_mean_size": 33.6, "mean_absolute_difference_in_changes_between_members_as_percent_of_their_mean_size": 136.7}, "one-shot HSE06 against r²SCAN+rVV10": {"on_each_member's_sign": {"agree": 2, "disagree": 0}, "on_each_pair's_order": {"agree": 1, "disagree": 0}, "mean_difference": -0.0725, "mean_absolute_difference_as_percent_of_the_mean_size": 19.2, "mean_absolute_difference_in_changes_between_members_as_percent_of_their_mean_size": 23.7}}}, {"quantity": "the solution energy in the middle, against the dopants' and the host's own compounds, in eV for each atom of the first-named dopant", "methods_and_checks": ["Single points, in VASP unless another code is named, on r²SCAN+rVV10 structures that the learned potential PET-MAD searched, at 0 K with static nuclei. One-shot HSE06 is HSE06's energy and levels on r²SCAN+rVV10's orbitals, without self-consistency. Each member is in the lowest form that was found to keep its phase and its dopants' depth, and their sites in those needn't be alike. r²SCAN+rVV10's segregation energies, against 4 estimated from annealed surfaces (Y in ZrO2 and Al2O3, Ca in MgO and Mg in Al2O3): 143% off on average (our mark is 50%), and 3 are too large in size; 4 of 4 have the right sign. This missed our marks. Their trends across dopants, and the solution energies, are unchecked. A search with twice the effort, from another seed, found a lower form, by over 0.05 eV a cell, in 3 of 35 of the dopants' depths that keep their phase. The largest gain was 1.05 eV a cell, or 70% of their mean solution energy."], "members": [{"member": "ZrO2", "note": "Its record lists doubts.", "r²SCAN+rVV10": 0.487, "r²SCAN": 0.539, "PBEsol": 0.534, "LDA": 0.482, "one-shot HSE06": 0.522}, {"member": "Hf0.5Zr0.5O2", "note": "Its record lists doubts.", "r²SCAN+rVV10": 0.616, "r²SCAN": 0.652, "PBEsol": 0.66, "LDA": 0.654, "one-shot HSE06": 0.616}], "agreement": {"margin": 0.03, "all methods": {"on_each_member's_sign": {"agree": 2, "disagree": 0}, "on_each_pair's_order": {"agree": 1, "disagree": 0}}, "r²SCAN against r²SCAN+rVV10": {"on_each_member's_sign": {"agree": 2, "disagree": 0}, "on_each_pair's_order": {"agree": 1, "disagree": 0}, "mean_difference": 0.044, "mean_absolute_difference_as_percent_of_the_mean_size": 8.0, "mean_absolute_difference_in_changes_between_members_as_percent_of_their_mean_size": 12.4}, "PBEsol against r²SCAN+rVV10": {"on_each_member's_sign": {"agree": 2, "disagree": 0}, "on_each_pair's_order": {"agree": 1, "disagree": 0}, "mean_difference": 0.0455, "mean_absolute_difference_as_percent_of_the_mean_size": 8.3, "mean_absolute_difference_in_changes_between_members_as_percent_of_their_mean_size": 2.3}, "LDA against r²SCAN+rVV10": {"on_each_member's_sign": {"agree": 2, "disagree": 0}, "on_each_pair's_order": {"agree": 1, "disagree": 0}, "mean_difference": 0.0165, "mean_absolute_difference_as_percent_of_the_mean_size": 3.9, "mean_absolute_difference_in_changes_between_members_as_percent_of_their_mean_size": 33.3}, "one-shot HSE06 against r²SCAN+rVV10": {"on_each_member's_sign": {"agree": 2, "disagree": 0}, "on_each_pair's_order": {"agree": 1, "disagree": 0}, "mean_difference": 0.0175, "mean_absolute_difference_as_percent_of_the_mean_size": 3.2, "mean_absolute_difference_in_changes_between_members_as_percent_of_their_mean_size": 27.1}}}]}